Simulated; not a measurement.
{"formula": "C11H14Cl2O", "space_group": "P2_1", "property": "orbital make-up of the electronic states", "method": {"name": "r²SCAN+rVV10, with Löwdin's projections of the states", "program": "our DFT code", "known_error": "In our tests on 61 crystals, our DFT code and VASP agreed within 0.05 eV on a centre and 1 point on a share nine times in ten, but another choice of orbitals often changes a share by 10 to 60% of itself, and typically moves a centre by 0.1 eV, or by 0.3 for an early metal's d and 0.7 for a metal's p."}, "notes": ["Our DFT code projects the states on free atoms' orbitals, made orthogonal by Löwdin's method, and our own script averages over energy, so counts and shares are approximate.", "A shell's centre is the mean energy of the middle 80% of its filled states, over all its element's atoms, and its marks are the means around their 10% and 90% points. Its count includes its share of the bonds, so a formally empty shell has one too.", "What a shell has below the lowest energy that is counted, as in the 2s bands of N, O and F, is left out, so its count can be short.", "Energies are from the valence-band top, and states are counted down to −12 eV. A shell may have gaps between its marks, so its centre is a mean and needn't be a level. Weight in a distant band can pull a mark far out, and the centre too.", "The shares of the highest filled and the lowest empty state are means over any states that are degenerate with them. Those within 0.3 eV can differ, since a flatter band nearby can outweigh that state.", "The rest of the states lies in shells that aren't named, such as most elements' outer s, or in no orbital, as between the atoms.", "The remaining notes are on the crystal's structure and ground state.", "In a crystal of molecules, the gap in r²SCAN+rVV10 was typically 35 to 45% narrower than by G₀W₀ in our tests."], "structure": {"cell": {"a": 6.456, "b": 8.306, "c": 10.145, "beta": 102.48}, "sites": [["C", "2a", -0.0158, 0, 0.0562], ["C", "2a", 0.0391, 0.4819, 0.7978], ["C", "2a", 0.1194, 0.3127, 0.7785], ["C", "2a", 0.1443, 0.078, 0.4417], ["C", "2a", 0.1639, 0.0253, 0.3028], ["C", "2a", 0.2203, 0.4648, 0.0444], ["C", "2a", 0.1908, 0.2015, 0.3458], ["C", "2a", 0.3123, 0.2749, 0.8832], ["C", "2a", 0.3653, 0.3469, 1.005], ["C", "2a", 0.3584, 0.9325, 0.2882], ["C", "2a", 0.4333, 0.8101, 0.8954], ["H", "2a", -0.0033, 0.2219, 0.7827], ["H", "2a", 0.0405, 0.1194, 0.0351], ["H", "2a", 0.0645, 0.2853, 0.3047], ["H", "2a", 0.102, 0.9132, 0.0359], ["H", "2a", 0.1625, 0.5655, 0.7822], ["H", "2a", 0.1554, 0.3003, 0.6786], ["H", "2a", 0.3343, 0.8027, 0.2938], ["H", "2a", 0.3487, 0.2531, 0.368], ["H", "2a", 0.3359, 0.7285, 0.9403], ["H", "2a", 0.3952, 0.9591, 0.1904], ["H", "2a", 0.4189, 0.1845, 0.8574], ["H", "2a", 0.3422, 0.9194, 0.8631], ["H", "2a", 0.4965, 0.9652, 0.3657], ["H", "2a", 0.5361, 0.2552, 0.1965], ["O", "2a", 0.2609, 0.5296, 0.1558], ["Cl", "2a", 0.1064, 0.5815, 0.5137], ["Cl", "2a", 0.3469, 0.0282, 0.5831]], "relaxed_in": "r²SCAN+rVV10", "starting_structure": "a measured one from the Crystallography Open Database"}, "values": {"filled_shells": {"C 2p": {"electrons_per_atom": 2.8, "centre_eV": -4.48, "lower_mark_eV": -8.5, "upper_mark_eV": -1.2}, "H 1s": {"electrons_per_atom": 0.7, "centre_eV": -4.95, "lower_mark_eV": -9.9, "upper_mark_eV": -2.1}, "O 2p": {"electrons_per_atom": 4.6, "centre_eV": -2.95, "lower_mark_eV": -6.3, "upper_mark_eV": -0.1}, "Cl 3p": {"electrons_per_atom": 5.1, "centre_eV": -2.64, "lower_mark_eV": -6.4, "upper_mark_eV": -0.9}}, "shares_within_0.3_eV_of_the_valence_band_top_percent": {"O 2p": 59, "C 2p": 30, "Cl 3p": 5, "H 1s": 3, "the rest": 4}, "shares_within_0.3_eV_of_the_conduction_band_bottom_percent": {"C 2p": 70, "O 2p": 20, "H 1s": 5, "the rest": 4}, "shares_of_the_highest_filled_state_percent": {"O 2p": 62, "C 2p": 29, "Cl 3p": 3, "H 1s": 2, "the rest": 4}, "shares_of_the_lowest_empty_state_percent": {"C 2p": 70, "O 2p": 20, "H 1s": 4, "the rest": 5}}, "ground_state": {"method": "r²SCAN+rVV10", "program": "our DFT code", "energy_above_hull_meV_per_atom": 183, "magnetic_order": "none"}, "notes_on_the_results": {"notes": ["The remaining notes are on the crystal's structure and ground state.", "Its volume ends 9% smaller and its cell's c ends 6% shorter than in the measured structure from which it began. The calculation leaves out thermal and zero-point expansion."]}, "run_times": {"this_property": ["Our DFT code, r²SCAN+rVV10 single point with density of states (56 atoms, 36 k-points, 378-point k-mesh for the density of states): 2.0 min on 16 vCPUs (AMD EPYC)."]}}